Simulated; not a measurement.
{"formula": "Hf2TiBi2", "space_group": "Cmc2_1", "property": "electric field gradients and quadrupole couplings", "method": {"name": "r²SCAN", "program": "dft", "known_error": "In our tests on 74 crystals, none a known magnet or with a U, 83 quadrupole couplings lay typically 10% from the measured ones, but small ones can be far off, and in four salts with nearly degenerate d orbitals Fe's Mössbauer splittings were mostly 1.6 to 3 times too large."}, "notes": ["The gradients are for atoms at rest. Vzz is the tensor's principal value of largest size. A coupling is the size of eQVzz/h, for the isotope's tabulated quadrupole moment Q (Stone, IAEA, INDC(NDS)-0833, 2021, and for Bi arXiv:2503.19488). A site's number counts its element's sites in the structure's order. The gradients are calculated with harder PAW data than usual, which can change the gradients at elements other than Bi by about a tenth.", "Spin–orbit coupling is left out, which can move the gradients at and beside Hf and Bi. In our tests it moved some heavy elements' by next to nothing, and Bi's in Bi₂Se₃ by over half.", "The gradients are those of the magnetic state, whose order, uneven filling of the orbitals or slight distortion can give a site a gradient or an asymmetry that the structure's symmetry forbids. Where it makes a site's atoms differ, the largest is given. An NQR line leaves out the hyperfine field of that order, which would split it."], "caution": "Some of these results are doubtful; see the notes after them.", "values": {"sites": {"Hf1": {"Vzz_1e21_V_per_m2": -10.6, "asymmetry": 0.58, "isotope": "177Hf", "quadrupole_coupling_size_MHz": 860, "highest_NQR_line_MHz": 178}, "Hf2": {"Vzz_1e21_V_per_m2": 4.88, "asymmetry": 0.4, "isotope": "177Hf", "quadrupole_coupling_size_MHz": 398, "highest_NQR_line_MHz": 83.8}, "Ti": {"Vzz_1e21_V_per_m2": -4.73, "asymmetry": 0.53, "isotope": "49Ti", "quadrupole_coupling_size_MHz": 28.3, "highest_NQR_line_MHz": 5.88}, "Bi1": {"Vzz_1e21_V_per_m2": -13.1, "asymmetry": 0.33, "Vzz_axis": "towards a neighbouring Hf", "isotope": "209Bi", "quadrupole_coupling_size_MHz": 134, "highest_NQR_line_MHz": 22.1}, "Bi2": {"Vzz_1e21_V_per_m2": 9.37, "asymmetry": 0.12, "Vzz_axis": "at 80° to its shortest bond (to Ti)", "isotope": "209Bi", "quadrupole_coupling_size_MHz": 95.6, "highest_NQR_line_MHz": 15.9}}}, "structure": {"cell": {"a": 4.858, "b": 16.004, "c": 5.827}, "sites": [["Hf", "4a", 0, 0.0322, 0], ["Hf", "4a", 0, 0.1604, 0.4865], ["Ti", "4a", 0, 0.3738, 0.2772], ["Bi", "4a", 0, 0.2167, 0.9801], ["Bi", "4a", 0, 0.4372, 0.798]], "relaxed_in": "r²SCAN", "starting_structure": "a calculated one from the Alexandria database"}, "ground_state": {"method": "r²SCAN", "program": "dft", "energy_above_hull_meV_per_atom": 77, "magnetic_order": "ferromagnetic", "kind_of_order_is_decided_in_this_method": false}, "notes_on_the_results": {"notes": ["By Löwdin's projections, Bi1's p orbital along the axis of Vzz holds 1.25 electrons, and the two across it 1.23 each on average; Bi2's p orbital along the axis of Vzz holds 1.18 electrons, and the two across it 1.20 each on average. These counts move charge from anions to cations, so they compare only between sites with like neighbours, and to about 0.03 electron. In our tests an imbalance of under 0.2 electron followed the gradient poorly.", "At Hf1, Hf2 and Ti, a coarser mesh of k-points may change the gradient by up to a quarter, or by 0.04 × 10²¹ V/m² where it is small.", "The remaining notes are on the crystal's structure and ground state.", "The magnetic order is undecided, since the lowest states are too close to rank with confidence. DFT often gives a metal weak moments that the real one lacks, so this one's may not be real."]}, "run_times": {"this_property": ["r²SCAN single point with electric field gradients, 2 runs (10 atoms, spin-polarised, 800 eV cutoff): 20 min (864 k-points) and 25 min (1,760 k-points) on 16 vCPUs (Intel Xeon).", "r²SCAN single point (10 atoms, 400 k-points, spin-polarised): 3.4 min on 16 vCPUs (Intel Xeon).", "Together these used 13 vCPU-hours."]}}